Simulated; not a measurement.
{"formula": "Sc4Zr3O12", "space_group": "P1", "property": "Bader charges", "method": {"name": "r²SCAN, with Bader's analysis of the density", "program": "our DFT code", "known_error": "In our tests on over 100 crystals, our DFT code's and VASP's mean charges of an element differed by 0.01 e in the median, and by about 0.3 e at most, in perchlorates, where our DFT code's match a calculation with all the electrons."}, "notes": ["A Bader charge is not an oxidation state: in a salt it's usually smaller, and in an alloy it also counts how the atoms share the space.", "Our own script averages the atoms' charges, and gives any maximum of the density on a bond between two like atoms of a non-metal or metalloid to those atoms.", "The remaining notes are on the crystal's structure and ground state.", "The gap in r²SCAN is typically 20 to 30% too narrow, by our tests."], "structure": {"cell": {"a": 6.148, "b": 6.172, "c": 12.327, "alpha": 99.58, "beta": 99.46, "gamma": 99.53}, "sites": [["Sc", "1a", 0, 0, 0], ["Sc", "1a", -0.0036, 1.0004, 0.4964], ["Sc", "1a", 0.2786, 0.214, 0.3143], ["Sc", "1a", 0.4565, 0.7519, 0.9606], ["Sc", "1a", 0.5304, 0.2878, 0.0876], ["Sc", "1a", 0.5275, 0.2788, 0.5841], ["Sc", "1a", 0.7449, 0.9214, 0.7268], ["Sc", "1a", 0.816, 0.4629, 0.3524], ["Zr", "1a", 0.1322, 0.5998, 0.6533], ["Zr", "1a", 0.1349, 0.6007, 0.1558], ["Zr", "1a", 0.2754, 0.2128, 0.8136], ["Zr", "1a", 0.4465, 0.7428, 0.4632], ["Zr", "1a", 0.7478, 0.9195, 0.2256], ["Zr", "1a", 0.8236, 0.4719, 0.8517], ["O", "1a", 0.0364, 0.6647, 0.9961], ["O", "1a", 0.0547, 0.667, 0.4943], ["O", "1a", 0.0765, 0.9292, 0.2027], ["O", "1a", 0.08, 0.9204, 0.7092], ["O", "1a", 0.1988, 0.286, 0.1084], ["O", "1a", 0.1977, 0.2773, 0.617], ["O", "1a", 0.2158, 0.5406, 0.8192], ["O", "1a", 0.2352, 0.5471, 0.3163], ["O", "1a", 0.3167, 0.0249, 0.4445], ["O", "1a", 0.3166, 0.0271, 0.9418], ["O", "1a", 0.4545, 0.7101, 0.1262], ["O", "1a", 0.4558, 0.7009, 0.6283], ["O", "1a", 0.5606, 0.1808, 0.2462], ["O", "1a", 0.5592, 0.1841, 0.7476], ["O", "1a", 0.559, 0.4283, 0.4488], ["O", "1a", 0.5593, 0.4272, 0.9443], ["O", "1a", 0.707, 0.7851, 0.3674], ["O", "1a", 0.7129, 0.7837, 0.8648], ["O", "1a", 0.7196, 0.0301, 0.0673], ["O", "1a", 0.7156, 0.0203, 0.5669], ["O", "1a", 0.811, 0.5082, 0.6855], ["O", "1a", 0.81, 0.5276, 0.1884], ["O", "1a", 0.9563, 0.1883, 0.8686], ["O", "1a", 0.957, 0.1844, 0.3671]], "relaxed_in": "r²SCAN", "starting_structure": "a calculated one from the Materials Project"}, "values": {"mean_charges_e": {"Sc": 2.12, "Zr": 2.67, "O": -1.37}, "mean_basin_volumes_Å3": {"Sc": 8.5, "Zr": 10.0, "O": 13.2}}, "ground_state": {"method": "r²SCAN", "program": "our DFT code", "energy_above_hull_meV_per_atom": 20, "magnetic_order": "none"}, "run_times": {"this_property": ["Our DFT code, r²SCAN single point with Bader charges (38 atoms, 100 k-points): 47 s on 16 vCPUs (AMD EPYC)."]}}